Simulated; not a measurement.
{"formula": "LaRu3Ga2", "space_group": "P6/mmm", "property": "Mössbauer parameters", "of": {"nucleus": "99Ru"}, "method": {"name": "r²SCAN", "program": "dft", "known_error": "In our tests its isomer shifts missed 11 measured ones by 0.06 mm/s on average, of a range of 1.9."}, "notes": ["The parameters are for atoms at rest. Velocities are for the γ ray of 89.4 keV. The coupling is eQVzz, for the excited level's tabulated quadrupole moment Q of +231 mb (Stone, IAEA, INDC(NDS)-0833, 2021).", "The hyperfine field rests on the calculated magnetic order, leaves out its orbital and dipolar parts, which can be as large, and isn't given as a value. In our tests on two oxides, with parallel spins, it was 0.9 and 2.9 times the measured one.", "The isomer shift is against Ru metal, from the density at the nucleus by a straight line that is fitted to the measured shifts of 11 sites. Four of those are complex ions, which we calculated in salts of our own choice. We haven't compared this nucleus's calculated couplings with measured ones.", "The gradients are those of the magnetic state, whose order, uneven filling of the orbitals or slight distortion can give a site a gradient or an asymmetry that the structure's symmetry forbids.", "The remaining notes are on the crystal's structure and ground state.", "r²SCAN can give a metal moments that are too large, or that the real one lacks, and can choose the wrong order."], "caution": "The crystal's structure or ground state is in some doubt; see the notes after the results.", "values": {"sites": {"Ru": {"isomer_shift_mm_per_s": -0.23, "quadrupole_coupling_mm_per_s": -0.52, "Vzz_1e21_V_per_m2": -6.77, "asymmetry": 0.07, "Vzz_axis": "at right angles to c", "contact_hyperfine_field_T": null}}}, "structure": {"cell": {"a": 5.509, "c": 4.028}, "sites": [["La", "1a", 0, 0, 0], ["Ru", "3g", 0.5, 0, 0.5], ["Ga", "2c", "1/3", "2/3", 0]], "relaxed_in": "r²SCAN", "starting_structure": "a calculated one from the Alexandria database"}, "ground_state": {"method": "r²SCAN", "program": "dft", "energy_above_hull_meV_per_atom": 59, "magnetic_order": "ferromagnetic"}, "notes_on_the_results": {"notes": ["At Ru the calculation gives a contact hyperfine field of −24.3 T, counted as positive along the crystal's net spin moment.", "By Löwdin's projections, Ru's d orbitals hold 7.34 electrons, and dxy + dx²−y² − (dxz + dyz)/2 − dz² is +0.27, with z along the axis of Vzz. These counts move charge from anions to cations, so they compare only between sites with like neighbours, and to about 0.03 electron. A positive imbalance makes Vzz more positive, but uneven p orbitals, which aren't counted, often outweigh it.", "The remaining notes are on the crystal's structure and ground state.", "The ground state leaves out spin–orbit coupling, which is strong on Ru, and can change or remove the moments, and with them the order and any gap."]}, "run_times": {"this_property": ["r²SCAN single point with electric field gradients, 2 runs (6 atoms, spin-polarised): 24 s (2,304 k-points) and 34 s (4,500 k-points) on 16 vCPUs (AMD EPYC).", "r²SCAN single point (6 atoms, 972 k-points, spin-polarised): 47 s on 4 vCPUs (AMD EPYC).", "Together these used 19 vCPU-minutes."]}}